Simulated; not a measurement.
{"material": "amorphous Nb₅₃Ta₄₇ oxide", "nominal_atomic_percent": {"Nb": 15.14, "O": 71.43, "Ta": 13.43}, "how_its_cells_were_made": "The learned potential PET-MAD-S 1.6 cooled 6 melts of about 98 atoms (starting temperature 4100 to 4500 K) at 90 to 99 K/ps, with its pressure corrected to DFT's, to 45% of their starting temperature, and then to 300 K in a few ps. VASP, in r²SCAN+rVV10 without spin, then relaxed each glass's atoms and volume at 0 K. Springs kept the hot anions from pairing. So fast a quench leaves more disorder than a real glass has, and the composition may really crystallise or unmix.", "cell": "Number 4 of 6. One cell's values scatter about the glass's.", "atoms_in_the_cell": {"Nb": 15, "O": 70, "Ta": 13}, "structure": {"method": "A learned potential's quench, last relaxed in r²SCAN+rVV10 by our DFT code.", "cubic_cell_side_angstrom": 11.105, "positions_angstrom": {"Nb": [[5.38, 6.85, 0.01], [2.57, 7.67, 2.33], [10.88, 3.08, 2.16], [2.96, 1.34, 8.11], [3.21, 4.24, 1.35], [5.23, 3.27, 4.37], [8.76, 2.5, 6.39], [0.31, 9.56, 11.05], [7.51, 3.37, 1.53], [8.57, 10.56, 7.19], [4.3, 4.48, 9.48], [9.05, 6.52, 0.02], [2.88, 8.2, 9.44], [10.46, 1.95, 9.9], [7.09, 4.93, 6.57]], "O": [[7.08, 7.03, 10.47], [2.71, 4.56, 10.54], [9.07, 2.42, 1.93], [8.04, 10.03, 1.12], [3.62, 2.52, 0.83], [9.65, 6.4, 9.11], [7.93, 3.46, 7.9], [9.72, 1.37, 7.9], [10.61, 10.26, 7.27], [9.06, 8.99, 6.01], [6.86, 9.74, 6.7], [2.78, 7.3, 4.27], [1.5, 4.05, 2.08], [6.25, 0.07, 10.4], [0.17, 2.36, 0.44], [7.79, 7.88, 4.01], [10.13, 8.31, 10.84], [5.94, 7.68, 1.7], [4.61, 0.04, 1.57], [3.67, 9.09, 2.61], [1.61, 9.6, 9.64], [10.46, 3.73, 9.41], [8.68, 7.41, 1.62], [5.99, 5.08, 5.16], [0.91, 1.48, 8.84], [1.58, 6.84, 9.46], [8.36, 9.91, 9.03], [10.71, 5.61, 0.16], [3.55, 6.33, 1.42], [2.12, 0.01, 7.2], [10.27, 11.03, 10.41], [5.65, 4.42, 7.89], [0.85, 6.67, 2.65], [0.27, 11.07, 5.19], [10.55, 2.47, 5.85], [0.65, 9.18, 3.81], [8.56, 1.72, 10.44], [4.25, 8.4, 10.75], [1.49, 8.43, 6.43], [1.33, 4.72, 4.93], [4.29, 4.07, 2.92], [2.65, 0.36, 3.32], [3.87, 9.74, 5.1], [8.52, 0.7, 5.71], [3.5, 0.7, 9.83], [6.59, 2.74, 5.97], [7.62, 6.73, 6.92], [4.41, 6.36, 9.37], [0.84, 4.94, 7.64], [5.05, 1.39, 4.04], [3.18, 6.07, 6.62], [8.14, 4.87, 0.53], [10.57, 7.14, 5.14], [4.63, 1.38, 7.26], [6.9, 3.7, 3.19], [6.26, 9.91, 3.41], [3.85, 3.57, 5.54], [7.28, 0.92, 8.0], [6.29, 2.17, 0.93], [0.24, 1.79, 3.33], [1.6, 8.45, 0.9], [5.31, 2.67, 9.67], [3.65, 8.57, 7.85], [1.8, 2.35, 6.6], [5.23, 4.88, 0.16], [0.34, 10.67, 1.57], [8.65, 4.28, 5.64], [10.09, 4.6, 3.1], [3.14, 3.5, 8.25], [5.34, 7.68, 5.69]], "Ta": [[0.1, 5.8, 4.04], [6.14, 2.34, 7.94], [2.33, 4.41, 6.54], [4.51, 10.68, 3.55], [8.11, 10.96, 10.55], [0.91, 11.05, 3.3], [0.35, 1.06, 6.87], [4.81, 1.11, 0.12], [3.44, 7.98, 5.9], [0.13, 5.53, 9.33], [7.34, 8.67, 2.34], [7.15, 8.15, 5.78], [11.07, 9.03, 5.64]]}}, "density": {"method": "The volume that VASP's r²SCAN+rVV10 gave after the learned potential's quench.", "known_error": "It was 4% from the measured density (root mean square) in 45 oxide glasses and dense films.", "g_per_cm3": 5.9}, "thermal_conductivity": {"method": "Calculated by the harmonic theory of Allen and Feldman, in r²SCAN+rVV10 without spin, by our plane-wave PAW DFT code. That relaxed the cell's atoms again at its volume, to 0.003 eV/Å, and found its force constants by perturbation theory, at 500 eV and Γ. They were interpolated to 4×4×4 wavevectors, with the long-ranged forces of the Born charges. A mode's diffusivity sums its couplings to the others by the heat flux, and we gave that sum's delta function a Gaussian's standard deviation of 1.1 meV, which is four spacings of the lower half of the modes. The modes have Bose–Einstein statistics, and the structure is frozen at every temperature. Anharmonicity, the long free paths of sound waves, any electrons' heat and a film's interfaces are left out.", "known_error": "It usually reads low, and it failed its check on films. For about 55 bulk oxide glasses at room temperature, it gave a median 0.8 of the measured value, and 0.65 to 1.1 for eight in ten. About a quarter of those were measured as diffusivities, which we multiplied by our own heat capacities. For 19 oxide and nitride films the median was 0.8 too, but that range was 0.5 to 1.6, and it predicted the changes between one laboratory's films no better than assuming none. In–Zn and In–Ga–Zn oxides read 0.45 to 0.75, and no oxide of Hf or Zr could be checked. Other temperatures are nearly unchecked, and the cold values can be much lower still, as Si₃N₄'s was at 100 K.", "at_300_k_w_per_m_k": 0.71, "along_x_y_and_z_at_300_k_w_per_m_k": [0.742, 0.695, 0.693], "by_temperature_w_per_m_k": {"100 K": 0.379, "150 K": 0.507, "200 K": 0.597, "250 K": 0.662, "300 K": 0.71, "400 K": 0.772, "500 K": 0.809, "600 K": 0.832}}, "dielectric_response": {"method": "Perturbation theory in r²SCAN+rVV10 by our DFT code, on a shifted 2×2×2 mesh, with the ions' part from the harmonic modes at Γ. One soft mode can dominate that part in a cell.", "known_error": "These weren't themselves checked against measurements. In 356 oxide cells both constants were a median 2% above those of a method in VASP, whose static constant erred by about 25% against measured oxides. That one was 1.6 to 1.8 times too high for five of nine films with much La or Zr, and only 0.4 to 0.6 of the four highest measured constants, those of Nb₂O₅, SrTa₂O₆, LaLuO₃ and a bismuth borate.", "electronic_dielectric_constant": 4.55, "static_dielectric_constant": 26.1, "mean_born_charges_e": {"Nb": 6.25, "O": -2.55, "Ta": 6.5}}, "run_times": ["r²SCAN+rVV10 relaxation, perturbation theory with a field and Allen–Feldman sums in our DFT code (98 atoms): 543 s on 16 vCPUs (AMD EPYC)."]}